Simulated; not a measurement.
{"formula": "Rb3NaTh2Te6", "space_group": "C2/m", "property": "orbital make-up of the electronic states", "method": {"name": "r²SCAN+rVV10, with Löwdin's projections of the states", "program": "our DFT code", "known_error": "In our tests on 61 crystals, our DFT code and VASP agreed within 0.05 eV on a centre and 1 point on a share nine times in ten, but another choice of orbitals often changes a share by 10 to 60% of itself, and typically moves a centre by 0.1 eV, or by 0.3 for an early metal's d and 0.7 for a metal's p."}, "notes": ["Our DFT code projects the states on free atoms' orbitals, made orthogonal by Löwdin's method, and our own script averages over energy, so counts and shares are approximate.", "A shell's centre is the mean energy of the middle 80% of its filled states, over all its element's atoms, and its marks are the means around their 10% and 90% points. Its count includes its share of the bonds, so a formally empty shell has one too.", "Energies are from the valence-band top, and states are counted down to −12 eV, or −17 for Rb 4p, Th 6d, Te 5s and Te 5p. A shell may have gaps between its marks, so its centre is a mean and needn't be a level. Weight in a distant band can pull a mark far out, and the centre too.", "The shares of the highest filled and the lowest empty state are means over any states that are degenerate with them. Those within 0.3 eV can differ, since a flatter band nearby can outweigh that state.", "In reality the 5f states of Th are much changed by spin–orbit coupling and by correlation, which are left out, so their figures are only a rough guide.", "The rest of the states lies in shells that aren't named, such as most elements' outer s, or in no orbital, as between the atoms. Most metals' empty p shells aren't projected on, so their neighbours' counts and shares take in part of that weight.", "The d shell of Th is wide enough to take in part of the neighbours' states, so its weight in the filled states can be too high.", "The f shell of Th is empty in the free atom, so its count is mixed in from other states, and its weight in the filled states depends much on the projection.", "r²SCAN puts the empty f levels of Th too low, so their share of the lowest empty states can be too high.", "These states are calculated without spin–orbit coupling, which would split Rb 4p, Te 5p, Th 5f and Th 6d.", "The remaining notes are on the crystal's structure and ground state.", "The gap in r²SCAN+rVV10 is typically 20 to 30% too narrow, by our tests."], "structure": {"cell": {"a": 21.565, "b": 4.638, "c": 9.966, "beta": 108.61}, "sites": [["Rb", "2a", 0, 0, 0], ["Rb", "4i", 0.3425, 0, 0.672], ["Na", "2c", 0, 0, 0.5], ["Th", "4i", 0.3391, 0, 0.1783], ["Te", "4i", 0.1679, 0, 0.6163], ["Te", "4i", 0.1787, 0, 0.0543], ["Te", "4i", 0.4843, 0, 0.2615]], "relaxed_in": "r²SCAN+rVV10", "starting_structure": "a calculated one from the Alexandria database"}, "values": {"filled_shells": {"Rb 4p": {"electrons_per_atom": 6.0, "centre_eV": -10.98, "lower_mark_eV": -11.2, "upper_mark_eV": -10.5}, "Th 6d": {"electrons_per_atom": 2.4, "centre_eV": null, "lower_mark_eV": null, "upper_mark_eV": -0.9}, "Th 5f": {"electrons_per_atom": 0.6, "centre_eV": -0.98, "lower_mark_eV": -3.2, "upper_mark_eV": -0.4}, "Te 5s": {"electrons_per_atom": 1.7, "centre_eV": -9.81, "lower_mark_eV": -10.7, "upper_mark_eV": -9.1}, "Te 5p": {"electrons_per_atom": 4.8, "centre_eV": -1.41, "lower_mark_eV": -2.7, "upper_mark_eV": -0.4}}, "shares_within_0.3_eV_of_the_valence_band_top_percent": {"Te 5p": 86, "Th 6d": 7, "Th 5f": 5, "the rest": 2}, "shares_within_0.3_eV_of_the_conduction_band_bottom_percent": {"Th 6d": 68, "Th 5f": 9, "Te 5p": 8, "Te 5s": 1, "the rest": 15}, "shares_of_the_highest_filled_state_percent": {"Te 5p": 85, "Th 6d": 11, "Th 5f": 4, "the rest": 1}, "shares_of_the_lowest_empty_state_percent": {"Th 6d": 72, "Te 5p": 6, "Th 5f": 3, "the rest": 18}}, "ground_state": {"method": "r²SCAN+rVV10", "program": "our DFT code", "energy_above_hull_meV_per_atom": 25, "magnetic_order": "none"}, "notes_on_the_results": {"notes": ["Part of Th 6d lies far down, among the s bands, which pull its lower mark down to −8.8 eV, and can pull its centre too, which comes out at −2.53 eV, so neither is given as a value.", "The highest energy at which Rb 4p holds most of the states is −10.59 eV, with no empty range between that and the next filled states."]}, "run_times": {"this_property": ["Our DFT code, r²SCAN+rVV10 single point with density of states (12 atoms, 108 k-points, 864-point k-mesh for the density of states): 2.2 min on 16 vCPUs (Intel Xeon)."]}}